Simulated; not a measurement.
{"formula": "TaMo2Te2Se4", "space_group": "P3m1", "property": "Bader charges", "method": {"name": "r²SCAN+rVV10, with Bader's analysis of the density", "program": "our DFT code", "known_error": "In our tests on over 100 crystals, our DFT code's and VASP's mean charges of an element differed by 0.01 e in the median, and by about 0.3 e at most, in perchlorates, where our DFT code's match a calculation with all the electrons."}, "notes": ["A Bader charge is not an oxidation state: in a salt it's usually smaller, and in an alloy it also counts how the atoms share the space.", "Our own script averages the atoms' charges, and gives any maximum of the density on a bond between two like atoms of a non-metal or metalloid to those atoms.", "Electrons between the atoms, as in an electride, count as an atom's unless the density has a maximum there.", "The values leave out spin–orbit coupling.", "The remaining notes are on the crystal's structure and ground state.", "r²SCAN+rVV10 can give a metal moments that are too large, or that the real one lacks, and can choose the wrong order."], "caution": "The crystal's structure or ground state is in some doubt; see the notes after the results.", "values": {"mean_charges_e": {"Ta": 1.06, "Mo": 1.09, "Te": -0.52, "Se": -0.55}, "mean_basin_volumes_Å3": {"Ta": 15.7, "Mo": 14.2, "Te": 31.0, "Se": 25.8}}, "structure": {"cell": {"a": 3.387, "c": 21.053}, "sites": [["Ta", "1a", 0, 0, 0], ["Mo", "1a", 0, 0, 0.3607], ["Mo", "1b", "1/3", "2/3", 0.6683], ["Te", "1b", "1/3", "2/3", 0.0937], ["Te", "1b", "1/3", "2/3", 0.9064], ["Se", "1a", 0, 0, 0.5908], ["Se", "1a", 0, 0, 0.7458], ["Se", "1b", "1/3", "2/3", 0.2832], ["Se", "1b", "1/3", "2/3", 0.4382]], "relaxed_in": "r²SCAN+rVV10", "starting_structure": "a calculated one from the Alexandria database"}, "ground_state": {"method": "r²SCAN+rVV10", "program": "our DFT code", "energy_above_hull_meV_per_atom": 106, "magnetic_order": "ferromagnetic", "kind_of_order_is_decided_in_this_method": false}, "notes_on_the_results": {"notes": ["The remaining notes are on the crystal's structure and ground state.", "The magnetic order is undecided, since the lowest states are too close to rank with confidence.", "The moments vanish in a run with spin–orbit coupling, so the magnetic order that is given may exist only without it."]}, "run_times": {"this_property": ["Our DFT code, r²SCAN+rVV10 single point with Bader charges (9 atoms, 900 k-points, spin-polarised): 71 s on 16 vCPUs (AMD EPYC)."]}}